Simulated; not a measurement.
{"formula": "LaTaO4", "space_group": "C2/c", "property": "relaxed structure and formation energy", "method": {"name": "r²SCAN", "program": "dft", "known_error": "On oxides and halides in our tests, it missed measured formation enthalpies by 0.07 eV per atom and volumes by 1% on average. Its competing phases and elements may have used any of our builds. Put on one zero, their energies agreed within 0.13 meV per atom in nine of ten, but about one magnetic run in fifty ended in another state."}, "notes": ["A learned potential took the relaxation's first steps, and DFT finished it. No distortion of lower symmetry was looked for, except any that an order of spins or orbitals brings, so the crystal may be unstable against one.", "The values with spin–orbit coupling rest on a further run, with no atom moved. All the others leave it out.", "The hull is built from a list of measured and predicted phases of these elements, in the same method. Most of those were relaxed by a learned potential and then loosely by DFT, which in a few left the potential's cell as it was.", "In our tests the cohesive energies of 22 transition metals missed by 0.4 eV per atom on average, and a compound carries its elements' errors in proportion.", "A label such as O1 counts that element's sites, in the structure's order.", "The formation energy is relative to double hcp La, bcc Ta and O₂ molecules.", "In a wide-gap oxide of Ti, V, Nb, Ta, Mo or W, the gap in r²SCAN is typically 0 to 15% below the measured edge of absorption, by our tests."], "caution": "Some of these results are doubtful; see the notes after them.", "values": {"formation_energy_eV_per_atom": -3.517, "energy_above_hull_meV_per_atom": 0, "cohesive_energy_eV_per_atom": 7.39, "band_gap_eV": 4.64, "gap_is_direct": false, "least_direct_gap_eV": 4.8, "density_g_per_cm3": 7.69, "volume_Å3_per_atom": 13.82, "magnetic_order": "none", "formation_energy_with_spin_orbit_eV_per_atom": -3.515, "band_gap_with_spin_orbit_eV": 4.63, "least_direct_gap_with_spin_orbit_eV": 4.79, "dimensions_of_bonding": 3, "is_polar": false, "nearest_neighbours_Å": {"Ta–O": 1.86, "La–O": 2.43}, "neighbours": {"La": "8 O at 2.43 to 2.60 Å", "Ta": "6 O (2 at 1.86, 2 at 1.94 and 2 at 2.37 Å)", "O1": "1 Ta at 1.86 Å and 2 La at 2.43 and 2.51 Å", "O2": "2 Ta at 1.94 and 2.37 Å and 2 La at 2.50 and 2.60 Å"}, "shortest_distances_of_other_pairs_Å": {"Ta–Ta": 3.4, "La–Ta": 3.65, "La–La": 3.9}, "lowest_mixture_of_other_formulas": [{"formula": "LaTa3O9", "space_group": "P2_1/m", "share_of_atoms": 0.542, "formation_energy_eV_per_atom": -3.315, "structure_is_by_analogy": true}, {"formula": "La3TaO7", "space_group": "Cmcm", "share_of_atoms": 0.458, "formation_energy_eV_per_atom": -3.646, "structure_is_from": "the Materials Project"}], "energy_above_that_mixture_meV_per_atom": -50}, "measured": ["Measured on LaTaO4 (Cmc21): volume 13.72 Å³/atom (diffraction).", "Measured on LaTaO4 (Cmc21): volume 13.61 Å³/atom (diffraction).", "Measured on LaTaO4 (Cmc21): volume 13.70 Å³/atom (diffraction)."], "structure": {"cell": {"a": 7.251, "b": 11.479, "c": 5.153, "beta": 129.34}, "sites": [["La", "4e", 0, 0.1328, 0.25], ["Ta", "4e", 0, 0.5969, 0.25], ["O", "8f", 0.1483, 0.2967, 0.6623], ["O", "8f", 0.2299, 0.4683, 0.196]], "relaxed_in": "r²SCAN", "before_relaxation": {"source": "a calculated one from the Alexandria database", "space_group": "C2/c", "cell": {"a": 7.287, "b": 11.576, "c": 5.189, "beta": 129.49}, "sites": [["La", "4e", 0, 0.1326, 0.25], ["Ta", "4e", 0, 0.5968, 0.25], ["O", "8f", 0.1488, 0.2969, 0.6612], ["O", "8f", 0.2322, 0.4682, 0.1981]]}}, "notes_on_the_results": {"notes": ["Through its 8 O, La shares edges with 4 La and 4 Ta, and corners with 4 Ta. Through its 6 O, Ta shares edges with 4 La and 2 Ta, and corners with 4 La.", "Another structure of this formula, a measured one (COD 1528966) in space group P2_1/c, lies 4 meV per atom below the crystal, which counts as a tie, and has nearly the same volume.", "No moments survive from a start with parallel spins.", "The band gap is indirect, from Γ to the zone-boundary point k = (0, 1, 0). The least direct gap lies at a point near k = (0, 0.8, 0). Here k is in the reciprocal axes of the conventional cell."]}, "run_times": {"relaxation_and_ground_state": ["The learned potential PET-MAD, first guess at the structure, which DFT may not use (12 atoms): 23 s on 4 vCPUs (AMD EPYC).", "r²SCAN single point, 3 runs (12 atoms): from 7 s (36 k-points) to 17 s (224 k-points) on 4 vCPUs (AMD EPYC), summing to 36 s.", "r²SCAN relaxation (12 atoms, 60 k-points, 6 steps): 15 s on 4 vCPUs (AMD EPYC).", "r²SCAN single point with band energies (12 atoms, 60 k-points, bands at 121 k-points): 9 s on 16 vCPUs (AMD EPYC).", "r²SCAN single point with band energies (12 atoms, 60 k-points, bands at 30 k-points): 10 s on 4 vCPUs (AMD EPYC).", "r²SCAN+SOC single point with band energies (12 atoms, 36 k-points, bands at 13 k-points): 10 s on 16 vCPUs (AMD EPYC).", "Together these used 11 vCPU-minutes."]}}